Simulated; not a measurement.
{"formula": "Ta10W", "space_group": "C2/m", "property": "optical response and colour of a metal", "method": {"name": "r²SCAN", "program": "dft", "known_error": "In our tests on 21 metals, its reflectance near 633 nm missed the measured one by 4 percentage points in the median, but by 19 to 28 in copper, TiN and AuAl₂, and in an earlier test by 38 in VN."}, "notes": ["The spectrum is that of independent particles, without local fields or spin–orbit coupling. The free electrons' damping isn't calculated, but taken as 0.1 eV. The transitions between bands are smeared by 0.1 eV, and their lifetimes, which would smooth peaks and dips, are left out.", "A reflectance is a flat surface's at normal incidence, and the colour is that of its mirror reflection in daylight. They and ε are means over polarisations. The film is free-standing and has that mean ε, and the sunlight is AM1.5G. The sphere is far smaller than the wavelength, and a value for a range is a mean over photon energy. The dip is the lowest clear local minimum from 390 to 750 nm, and its place is only rough.", "The lowest plasmon is taken as the first energy at which ε₁ rises through zero with an ε₂ under 2, or under 5 if that zero is sharp. The strongest peak of energy loss can lie far higher. Over 8 eV ε₁ often grazes zero, so the plasmon can be many eV wide, and another zero could have counted. Its energy hasn't been tested against measurement."], "values": {"unscreened_plasma_energy_of_free_electrons_eV": 6.62, "least_unscreened_plasma_energy_over_polarisations_eV": 6.49, "polarisation_of_plasmon_and_onset": "none, as they are those of the mean ε", "lowest_plasmon_eV": 20.39, "interband_onset_eV": null, "reflectance_percent": {"450 nm": 43, "550 nm": 40, "633 nm": 46, "650 nm": 50}, "permittivity_at_633_nm": {"ε1": -2.2, "ε2": 8.6}, "dip_in_reflectance": {"wavelength_nm": 560, "reflectance_percent": 39}, "interband_ε2": {"0.5 eV": 59, "0.75 eV": 19, "1 eV": 9.9, "1.25 eV": 8.1, "1.5 eV": 7.6, "2 eV": 8.3, "3 eV": 16, "5 eV": 15}, "plasmonic_quality_−ε1/ε2_at_633_nm": 0.25, "colour_CIELAB": {"L*": 70, "a*": 5, "b*": -3, "C*": 5}, "sunlight_absorbed_by_an_opaque_piece_percent": 33, "daylight_through_a_10_nm_film_percent": 39, "width_of_hyperbolic_range_eV": 0.0, "absorption_of_a_small_sphere_in_water_um2_per_um3": {"400 to 700 nm": 17, "700 to 1350 nm": 4.6}, "mean_interband_ε2_from_800_to_2500_nm": 16}, "structure": {"cell": {"a": 13.58, "b": 4.657, "c": 7.156, "beta": 120}, "sites": [["Ta", "4i", 0.0892, 0, 0.4467], ["Ta", "4i", 0.18, 0, 0.9099], ["Ta", "4i", 0.274, 0, 0.3669], ["Ta", "4i", 0.3667, 0, 0.8225], ["Ta", "4i", 0.4534, 0, 0.2754], ["W", "2a", 0, 0, 0]], "relaxed_in": "r²SCAN", "starting_structure": "a guess, made by putting other elements into another crystal's structure, and relaxing or resizing it with learned potentials"}, "ground_state": {"method": "r²SCAN", "program": "dft", "energy_above_hull_meV_per_atom": 13, "magnetic_order": "none"}, "notes_on_the_results": {"notes": ["The DFT code found the electrons' ground state again for the spectrum, with its own PAW datasets, at the structure that an earlier build had relaxed. Since the spectrum nears the absorption edge of a shell in those datasets' cores, the DFT code then generated new datasets on the fly, with more valence electrons, and repeated the SCF. The spectrum is from those. The spectrum's ε₁ includes, at each photon energy, the part from the empty bands above those that are summed, and from the atoms' cores where their datasets allow that.", "The free electrons' plasma energy is 6.62 eV (6.7 at 4° from a, 6.6 along b and 6.5 nearly perpendicular to the ab plane). The mean ε₁ first rises through zero at 2.06 eV, but with an ε₂ of 9.3 that is too damped to count as a plasmon. The lowest zero that is sharp, or has little loss, is the plasmon at 20.39 eV.", "Up to 8 eV, the mean ε₂ of the transitions between bands has local peaks of 16 at 3.4 eV and 22 at 5.6 eV. It is already over 1 at 0.3 eV, the lowest energy that is looked at, so no onset is given. A clear window, in which it stays under 1 just above the plasmon, is looked for only where the plasmon lies under 5 eV.", "Between 0.5 and 5 eV, a small sphere of it in water absorbs with its most prominent peak at 1.91 eV, where its cross-section for each volume is 24 μm² per μm³ and ε is −3.6 + 8.1i for the polarisation that absorbs most. The sphere's plasmon needs ε₁ near −3.5 and a small ε₂."]}, "run_times": {"this_property": ["r²SCAN single point with independent-particle optics (11 atoms, 288 k-points, 115 empty bands, k·p interpolation between 144 of the k-points): 3.2 min on 16 vCPUs (Intel Xeon)."]}}